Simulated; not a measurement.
{"formula": "Ba2Sn", "space_group": "Pnma", "property": "band gap", "method": {"name": "HSE06, without phonons or spin–orbit coupling, but for the values that name the coupling", "program": "dft"}, "notes": ["The change that spin–orbit coupling makes to the gap is from HSE06 made self-consistent with it."], "values": {"band_gap_eV": 0.36, "gap_type": "direct", "valence_top_at": "Γ", "conduction_bottom_at": "Γ", "least_direct_gap_eV": 0.36, "band_gap_with_spin_orbit_eV": 0.36, "least_direct_gap_with_spin_orbit_eV": 0.36}, "structure": {"cell": {"a": 8.816, "b": 5.672, "c": 10.656}, "sites": [["Ba", "4c", 0.0202, 0.25, 0.178], ["Ba", "4c", 0.1533, 0.25, 0.5795], ["Sn", "4c", 0.2491, 0.25, 0.8975]], "relaxed_in": "r²SCAN", "starting_structure": "a calculated one from the Materials Project"}, "ground_state": {"method": "r²SCAN", "program": "dft", "energy_above_hull_meV_per_atom": 0, "band_gap_eV": 0.25, "band_gap_with_spin_orbit_eV": 0.24, "magnetic_order": "none"}, "notes_on_the_results": {"notes": ["The coupling changes the ground state's gap, and its direct gaps on average, by so little that the bands are taken not to be inverted by it."], "on_the_method": {"known_error": "In our tests on 27 semiconductors to which it gave under 1 eV, HSE06 missed the measured gap by 0.2 eV on average."}}, "run_times": {"this_property": ["HSE06 single point with band energies, 2 runs (12 atoms, 45 k-points): 28 s (bands at 3 k-points) and 34 s (bands at 7 k-points) on 32 vCPUs (AMD EPYC).", "HSE06 single point with band energies, 5 runs (12 atoms): from 25 s (12 k-points, bands at 4 k-points) to 35 s (12 k-points, bands at 5 k-points) on 16 vCPUs (AMD EPYC), summing to 2.4 min.", "HSE06+SOC single point (12 atoms, 18 k-points): 1.8 min on 16 vCPUs (AMD EPYC).", "HSE06+SOC single point with band energies (12 atoms, 18 k-points, bands at 5 k-points): 4.3 min on 16 vCPUs (AMD EPYC).", "Together these used 2.8 vCPU-hours."]}}